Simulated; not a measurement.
{"formula": "Pb7Bi4Se13", "space_group": "C2/m", "property": "effective masses", "method": {"name": "r²SCAN+rVV10 without spin–orbit coupling or phonons, as the bare bands' conductivity masses, averaged over each edge's carriers at 300 K", "program": "The DFT code and BoltzTraP2 26.3.1", "known_error": "In our tests on two lead chalcogenides, of whose gaps spin–orbit coupling takes much, masses without it were about four times the measured ones or more."}, "notes": ["A carrier's mass is the harmonic mean over directions.", "The distance to the next band is the least at one k-point, among the states within 0.1 eV of the edge.", "Coordinates of k are in the reciprocal axes of the conventional cell.", "The remaining notes are on the crystal's structure and ground state.", "The ground state's band edges weren't searched for again with spin–orbit coupling, so its gap with that may be too wide. The ground state's two gaps alone don't show whether spin–orbit coupling has inverted the bands.", "Without spin–orbit coupling, the gap in r²SCAN+rVV10 of a compound of Pb, Bi or Po can be far wider than the real one, as it is in PbTe and Bi₂Te₃.", "With spin–orbit coupling a gap in r²SCAN+rVV10 is usually too narrow, unless the bands are inverted, so it needn't be nearer the real one than the gap without."], "caution": "Some of these results are doubtful; see the notes after them.", "values": {"electron_mass_mₑ": 0.19, "electron_masses_by_direction_mₑ": {"along b": 0.11, "along a": 0.16, "normal to the ab plane": 26}, "electron_density_of_states_mass_mₑ": 0.33, "effective_density_of_conduction_states_at_300_K_per_cm3": 4.8e+18, "conduction_bottom_at": "zone-boundary point k = (1, 0, −0.5)", "distance_to_the_next_conduction_band_eV": 0.11, "hole_mass_mₑ": 0.71, "hole_masses_by_direction_mₑ": {"along b": 0.45, "at 13° from [101]": 0.77, "at 16° from [10−1]": 1.4}, "hole_density_of_states_mass_mₑ": 0.85, "effective_density_of_valence_states_at_300_K_per_cm3": 2e+19, "valence_top_at": "zone-boundary point k = (1, 0, −0.5)", "distance_to_the_next_valence_band_eV": 0.14}, "structure": {"cell": {"a": 14.072, "b": 4.229, "c": 23.654, "beta": 96.79}, "sites": [["Pb", "2a", 0, 0, 0], ["Pb", "4i", 0.1472, 0, 0.5414], ["Pb", "4i", 0.2611, 0, 0.2844], ["Pb", "4i", 0.4799, 0, 0.163], ["Bi", "4i", 0.2571, 0, 0.9138], ["Bi", "4i", 0.4407, 0, 0.6234], ["Se", "2d", 0, 0.5, 0.5], ["Se", "4i", 0.0784, 0, 0.6518], ["Se", "4i", 0.1207, 0, 0.1178], ["Se", "4i", 0.1514, 0, 0.8071], ["Se", "4i", 0.2082, 0, 0.408], ["Se", "4i", 0.3672, 0, 0.0402], ["Se", "4i", 0.3834, 0, 0.7314]], "relaxed_in": "r²SCAN+rVV10", "starting_structure": "a calculated one from the Materials Project"}, "ground_state": {"method": "r²SCAN+rVV10", "program": "dft", "energy_above_hull_meV_per_atom": 6, "magnetic_order": "none"}, "notes_on_the_results": {"notes": ["Spin–orbit coupling, which is left out, takes much of HSE06's gap, so the real masses may be far from these, and even several times lighter.", "Spin–orbit coupling may invert these bands, which would make these masses false."]}, "run_times": {"this_property": ["r²SCAN+rVV10 single point with band energies, 6 runs (24 atoms, 40 k-points): from 28 s (bands at 28 k-points) to 2.0 min (bands at 320 k-points) on 16 vCPUs (AMD EPYC), summing to 9.2 min.", "BoltzTraP2, band interpolation and Boltzmann transport (24 atoms, 7 bands, 675 irreducible k-points): 19 s on 4 vCPUs (AMD EPYC).", "Together these used 2.5 vCPU-hours."]}}